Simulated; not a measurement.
{"formula": "Ti3O3N2", "space_group": "Cm", "property": "refractive index and optical absorption", "method": {"name": "r²SCAN by independent particles, moved to HSE06's gap, without excitons, local fields, phonons or spin–orbit coupling", "program": "dft", "known_error": "In our tests on 54 crystals with direct gaps over 1.2 eV, it missed the refractive index measured below the gap by 3% on average, while Abbe numbers were about a quarter too high, and absorption near the edge was often only half the measured."}, "notes": ["The onsets share the error of HSE06's gap. In our tests on 25 oxides of early transition metals to which it gave 2 to 4 eV, HSE06 missed the measured gap, mostly an edge of absorption, by 0.4 eV on average, and was usually too wide.", "The remaining notes are on the crystal's structure and ground state.", "The gap in r²SCAN is typically 20 to 30% too narrow, by our tests."], "caution": "The crystal's structure or ground state is in some doubt; see the notes after the results.", "values": {"refractive_index_at_long_wavelengths": 2.62, "electronic_permittivity": 6.85, "refractive_index_at_589_nm": 2.8, "refractive_index_at_589_nm_by_polarisation": {"at 44° from a": 2.71, "at 43° from c": 2.83, "along b": 2.86}, "birefringence_at_long_wavelengths": 0.092, "birefringence_at_589_nm": 0.151, "abbe_number": 11, "onset_of_direct_absorption_at_1_per_μm_eV": 3.07, "onset_above_band_gap_eV": 0.09, "onset_of_direct_absorption_at_10_per_μm_eV": 3.34, "direct_absorption_at_589_nm_per_μm": 0, "efficiency_of_an_ideal_solar_cell_0.5_μm_thick_by_direct_absorption_percent": 3.6}, "structure": {"cell": {"a": 9.812, "b": 3.777, "c": 9.899, "beta": 90.57}, "sites": [["Ti", "2a", 0, 0, 0], ["Ti", "2a", 0.0079, 0, 0.3932], ["Ti", "2a", 0.0652, 0, 0.6951], ["Ti", "2a", 0.675, 0, 0.1936], ["Ti", "2a", 0.7204, 0, 0.4966], ["Ti", "2a", 0.73, 0, 0.8882], ["O", "2a", 0.1121, 0, 0.1842], ["O", "2a", 0.5503, 0, 0.0184], ["O", "2a", 0.6155, 0, 0.6898], ["O", "2a", 0.8186, 0, 0.3256], ["O", "2a", 0.909, 0, 0.8215], ["O", "2a", 0.9099, 0, 0.559], ["N", "2a", 0.1694, 0, 0.8663], ["N", "2a", 0.1708, 0, 0.5209], ["N", "2a", 0.5591, 0, 0.3649], ["N", "2a", 0.8192, 0, 0.0599]], "relaxed_in": "r²SCAN", "starting_structure": "a calculated one from the Alexandria database"}, "ground_state": {"method": "r²SCAN", "program": "dft", "energy_above_hull_meV_per_atom": 36, "magnetic_order": "none"}, "notes_on_the_results": {"notes": ["Every transition is moved up by 0.94 eV, which makes the least direct gap 3.06 eV, as in HSE06. The band gap in HSE06 is 2.98 eV, and without phonons nothing is absorbed between the two.", "The transition across r²SCAN's least direct gap, at Γ, is weak: its Kane energy 2|p|²/m is 0.85 eV, as a mean over polarisations. No transition at that point up to 3.0 eV higher has a mean Kane energy of 1 eV.", "Some polarisation reaches 1 per μm at 3.06 eV, and at 3.48 eV all of them do, a spread of 0.41 eV. The first polarisation lies along b and the last at 20° from a, 90° apart.", "Up to 10 eV, the mean ε₂, smoothed, has peaks of 10 at 4.6 eV and 7.3 at 8.2 eV.", "Sunlight (AM1.5G) offers 2.0 mA/cm² above the band gap of 2.98 eV, of which a film 500 nm thick on a mirror, with no reflection at its front, absorbs 1.5 by direct transitions. With only the radiative loss of a perfect absorber with that gap, a film's efficiency would be 3.6%.", "The remaining notes are on the crystal's structure and ground state.", "Another structure of this formula, one from the Materials Project in space group Cm too but with its atoms arranged differently, lies 26 meV per atom below the crystal."]}, "run_times": {"this_property": ["HSE06 single point with band energies (16 atoms, 60 k-points, bands at 6 k-points): 59 s on 16 vCPUs (AMD EPYC).", "r²SCAN single point with independent-particle optics, 2 runs (16 atoms, 80 k-points): 33 s (1 k-point for the optics, 53 empty bands) and 12 min (73 empty bands) on 4 vCPUs (AMD EPYC).", "Together these used 66 vCPU-minutes."]}}